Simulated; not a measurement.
{"formula": "Ca2NBr", "space_group": "R-3m", "property": "quasiparticle band gap", "method": {"name": "G₀W₀ from r²SCAN, without phonons or spin–orbit coupling, but for the values that name the coupling", "program": "dft", "known_error": "In our tests on 44 semiconductors without heavy atoms, none an oxide, G₀W₀ from r²SCAN missed the measured band gap by 0.15 eV on average, and was more often too wide."}, "notes": ["For the gap with spin–orbit coupling, each band edge is moved as the coupling moves it in r²SCAN.", "Excitons absorb light below this gap: in our calculations on halides by 0.1 eV in a network with a narrow gap, as in PbI₂, and by 0.5 to 2.3 eV where the gap is wide or the complexes are separate, as in NaCl, LiF and Cs₂TiBr₆.", "The DFT code gives the quasiparticle levels, and our own scripts extrapolate them in plane waves and k-points and interpolate them onto a denser mesh of k-points.", "Coordinates of k are in the reciprocal axes of the conventional cell."], "caution": "Some of these results are doubtful; see the notes after them.", "values": {"band_gap_eV": 4.12, "gap_type": "direct, or nearly so", "valence_top_at": "Γ", "conduction_bottom_at": "Γ", "least_direct_gap_eV": 4.12, "numerical_error_eV": 0.06, "quasiparticle_weight_at_valence_top": 0.75, "quasiparticle_weight_at_conduction_bottom": 0.82, "gap_between_the_same_states_in_r²SCAN_eV": 3.38, "gap_between_the_same_states_with_bare_exchange_eV": 10.3, "band_gap_with_spin_orbit_eV": 4.1, "least_direct_gap_with_spin_orbit_eV": 4.1}, "structure": {"cell": {"a": 3.701, "c": 20.581}, "sites": [["Ca", "6c", 0, 0, 0.2744], ["N", "3a", 0, 0, 0], ["Br", "3b", 0, 0, 0.5]], "relaxed_in": "r²SCAN", "starting_structure": "a calculated one from the Materials Project"}, "ground_state": {"method": "r²SCAN", "program": "dft", "energy_above_hull_meV_per_atom": 0, "band_gap_eV": 2.8, "magnetic_order": "none"}, "notes_on_the_results": {"notes": ["Other k-points, in another valley or along a flat band, lie so near an edge in energy that whether the gap is direct is too close to tell. Taken at face value, the valence band is about as high at the zone-boundary point k = (0, 0.5, 1) as at Γ.", "In r²SCAN the valence-band top is at the zone-boundary point k = (0, 0.5, 1), where G₀W₀'s band is too near its own top to tell which is higher.", "In r²SCAN the conduction-band bottom lies elsewhere, at the zone-boundary point k = (0, 0.5, 1). G₀W₀ puts the band there 0.08 eV above its own bottom.", "On 128 k-points, with the screening and the empty bands cut off at 100 eV, G₀W₀'s gap is an unconverged 3.87 eV. Extrapolating the mesh, from 32 and 128 points, changes that by 0.00 eV. Extrapolating the basis, by runs with harder PAW files and cutoffs of up to 260 eV on a coarser mesh, and by a remainder that is fitted to higher cutoffs in small cells, changes it by +0.25 eV. The numerical error is about ±0.06 eV, mostly from the basis.", "Spin–orbit coupling changes r²SCAN's gap by under 0.02 eV."]}, "run_times": {"this_property": ["G₀W₀@r²SCAN quasiparticle energies with their ground state, 6 runs (4 atoms): from 5 s (32 k-points, 201 bands, 100 eV screening cutoff) to 19 s (16 k-points, 796 bands, 260 eV screening cutoff) on 4 vCPUs (Intel Xeon), summing to 63 s.", "r²SCAN single point with band energies, 2 runs (4 atoms, 108 k-points): 3 s (bands at 16 k-points) and 5 s (bands at 1 k-point) on 4 vCPUs (Intel Xeon).", "r²SCAN+SOC single point with band energies (4 atoms, 108 k-points, with a search for the band edges over many further k-points): 12 s on 4 vCPUs (Intel Xeon).", "Together these used 5.5 vCPU-minutes."]}}